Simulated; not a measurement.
{"formula": "Au6In2Si", "space_group": "R-3m", "property": "electric field gradients and quadrupole couplings", "method": {"name": "r²SCAN", "program": "dft", "known_error": "These runs use's own PAW data, which differ from the ground state's."}, "notes": ["The gradients are for atoms at rest. Vzz is the tensor's principal value of largest size. A coupling is the size of eQVzz/h, for the isotope's tabulated quadrupole moment Q (Stone, IAEA, INDC(NDS)-0833, 2021).", "Spin–orbit coupling is left out, which can move the gradients at and beside Au and In. In our tests it moved some heavy elements' by next to nothing, and Bi's in Bi₂Se₃ by over half."], "caution": "Some of these results are doubtful; see the notes after them.", "values": {"sites": {"Au": {"Vzz_1e21_V_per_m2": -9.89, "asymmetry": 0.58, "Vzz_axis": "towards a neighbouring Si", "isotope": "197Au", "quadrupole_coupling_size_MHz": 131, "highest_NQR_line_MHz": 69.0}, "In": {"Vzz_1e21_V_per_m2": -15.0, "asymmetry": 0.0, "isotope": "115In", "quadrupole_coupling_size_MHz": 281, "highest_NQR_line_MHz": 46.8}, "Si": {"Vzz_1e21_V_per_m2": 3.29, "asymmetry": 0.0}}}, "structure": {"cell": {"a": 6.888, "c": 12.751}, "sites": [["Au", "18h", 0.141, 0.859, 0.5915], ["In", "6c", 0, 0, 0.2234], ["Si", "3a", 0, 0, 0]], "relaxed_in": "r²SCAN", "starting_structure": "a calculated one from the Alexandria database"}, "ground_state": {"method": "r²SCAN", "program": "dft", "energy_above_hull_meV_per_atom": 50, "magnetic_order": "none"}, "notes_on_the_results": {"notes": ["By Löwdin's projections in the DFT code, Au's d orbitals hold 9.68 electrons, and dxy + dx²−y² − (dxz + dyz)/2 − dz² is +0.07, with z along the axis of Vzz. These counts move charge from anions to cations, so they compare only between sites with like neighbours, and to about 0.03 electron. A positive imbalance makes Vzz more positive, but uneven p orbitals, which aren't counted, often outweigh it.", "The gradient at Au is less sure than the known error says. Those of linear gold(I) were 11 to 38% too small, and those of square-planar gold(III) up to 1.9 mm/s off, most of all where the measured one is near zero.", "At In and Si, a coarser mesh of k-points may change the gradient by up to a quarter, or by 0.04 × 10²¹ V/m² where it is small."]}, "run_times": {"this_property": ["r²SCAN single point with electric field gradients (9 atoms, 14×14×14 k-mesh): 2.4 min on 4 vCPUs (Intel Xeon).", "r²SCAN single point with electric field gradients on a coarser k-mesh as a check (9 atoms, 11×11×11 k-mesh): 61 s on 4 vCPUs (Intel Xeon).", "r²SCAN single point (9 atoms, 676 k-points): 25 s on 4 vCPUs (AMD EPYC).", "Together these used 15 vCPU-minutes."]}}